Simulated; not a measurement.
{"formula": "Co4RhIr", "space_group": "Immm", "property": "plasma frequency and Fermi velocity", "method": {"name": "r²SCAN", "program": "The DFT code and BoltzTraP2 26.3.1", "known_error": "In our tests on 28 metals, its plasma frequencies missed the measured ones by 13% in the median and were mostly too high, most of all in the magnets Fe and FeSn, at 1.7 and 2.6 times the measured."}, "notes": ["BoltzTraP2 interpolated the bands from 1269 irreducible k-points. The sums over the Fermi surface are at 300 K, without spin–orbit coupling. The plasma frequency is Drude's, unscreened. All electrons are taken to have one mean free path λ, which isn't calculated. Correlations that make electrons heavier are left out.", "These are the figures of the magnetic order that is given, and can change much with that order.", "The remaining notes are on the crystal's structure and ground state.", "r²SCAN puts the magnetic metals Cr, Fe and Co too low in energy beside many of their compounds, so one that has been made can seem unstable, most of all where that element is among its competing phases.", "The magnetic orders were compared without spin–orbit coupling, which is strong on Rh and Ir, and can change which is lowest.", "r²SCAN can give a metal moments that are too large, or that the real one lacks, and can choose the wrong order."], "values": {"plasma_frequency_eV": 5.1, "rms_fermi_velocity_1e5_m_per_s": 4.89, "resistivity_times_mean_free_path_1e-16_ohm_m2": 10.2, "lowest_plasma_frequency_eV": 4.55, "highest_plasma_frequency_eV": 5.93, "resistivity_times_mean_free_path_along_best_axis_1e-16_ohm_m2": 8.34, "resistivity_times_mean_free_path_along_worst_axis_1e-16_ohm_m2": 11.7, "spin_polarisation_of_current_percent": 18}, "structure": {"cell": {"a": 4.045, "b": 5.149, "c": 7.002}, "sites": [["Co", "8l", 0, 0.2493, 0.3333], ["Rh", "2a", 0, 0, 0], ["Ir", "2d", 0.5, 0, 0.5]], "relaxed_in": "r²SCAN", "starting_structure": "a calculated one from the Alexandria database"}, "ground_state": {"method": "r²SCAN", "program": "dft", "energy_above_hull_meV_per_atom": 40, "magnetic_order": "ferromagnetic"}, "notes_on_the_results": {"notes": ["The plasma frequency is 5.93 eV along b, 4.69 along c and 4.55 along a, with a root mean square of 5.10.", "The resistivity times λ is 8.34 × 10⁻¹⁶ Ω m² along b, 11.3 along c and 11.7 along a, with a harmonic mean of 10.2.", "The mean plasma frequency is 3.91 eV for the majority spin and 3.27 eV for the minority spin, which add in squares. In these sums the two spins have 0.17 and 0.33 states per eV and atom, with root-mean-square velocities of 6.42 and 3.86 × 10⁵ m/s. With one relaxation time, the current's spin polarisation is 18%, in favour of the majority spin."]}, "run_times": {"this_property": ["r²SCAN single point with band energies, 7 runs (6 atoms, 1,152 k-points, spin-polarised): from 10 s (bands at 188 k-points) to 46 s (bands at 320 k-points) on 16 vCPUs, summing to 2.7 min.", "BoltzTraP2, band interpolation and Boltzmann transport, 3 runs (6 atoms, 14 bands): from 22 s (188 irreducible k-points) to 33 s (1,269 irreducible k-points) on 4 vCPUs (AMD EPYC), summing to 79 s.", "Together these used 49 vCPU-minutes."]}}